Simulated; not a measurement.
{"formula": "La2Zn3Sn3", "space_group": "Pmmm", "property": "orbital make-up of the electronic states", "method": {"name": "r²SCAN, with Löwdin's projections of the states", "program": "our DFT code", "known_error": "In our tests on 61 crystals, our DFT code and VASP agreed within 0.05 eV on a centre and 1 point on a share nine times in ten, but another choice of orbitals often changes a share by 10 to 60% of itself, and typically moves a centre by 0.1 eV, or by 0.3 for an early metal's d and 0.7 for a metal's p."}, "notes": ["Our DFT code projects the states on free atoms' orbitals, made orthogonal by Löwdin's method, and our own script averages over energy, so counts and shares are approximate.", "A shell's centre is the mean energy of the middle 80% of its filled states, over all its element's atoms, and its marks are the means around their 10% and 90% points. Its count includes its share of the bonds, so a formally empty shell has one too.", "In our tests against measurement (in arXiv:1505.05245 and arXiv:2007.11150), r²SCAN put the d states of Zn and Cd 1.6 to 3.2 eV too high.", "Energies are from the Fermi level, and states are counted down to −12 eV, or −17 for La 5d, Zn 3d, Sn 5s and Sn 5p. A shell may have gaps between its marks, so its centre is a mean and needn't be a level. Weight in a distant band can pull a mark far out, and the centre too.", "Densities of states are of both spins, and are converged to about 5%, except beside narrow peaks and in dips. Those at the Fermi level are averaged over about 0.1 eV, so beside a steep edge they take in its tail.", "The rest of the states lies in shells that aren't named, such as most elements' outer s, or in no orbital, as between the atoms. Most metals' empty p shells aren't projected on, so their neighbours' counts and shares take in part of that weight.", "The d shell of La is wide enough to take in part of the neighbours' states, so its weight in the filled states and at the Fermi level can be too high.", "The f shell of La is empty in the free atom, so its count is mixed in from other states, and its weight in the filled states and at the Fermi level depends much on the projection.", "These states are calculated without spin–orbit coupling, which would split Sn 5p."], "caution": "The crystal's structure or ground state is in some doubt; see the notes after the results.", "values": {"filled_shells": {"La 5d": {"electrons_per_atom": 2.8, "centre_eV": -2.19, "lower_mark_eV": -6.5, "upper_mark_eV": -0.4}, "La 4f": {"electrons_per_atom": 0.2, "centre_eV": -1.27, "lower_mark_eV": -4.8, "upper_mark_eV": -0.1}, "Zn 3d": {"electrons_per_atom": 10.0, "centre_eV": -7.29, "lower_mark_eV": -7.5, "upper_mark_eV": -7.1}, "Sn 5s": {"electrons_per_atom": 1.5, "centre_eV": -7.14, "lower_mark_eV": -8.8, "upper_mark_eV": -3.6}, "Sn 5p": {"electrons_per_atom": 2.8, "centre_eV": -2.41, "lower_mark_eV": -6.2, "upper_mark_eV": -0.7}}, "states_at_the_fermi_level_per_eV_per_atom": 0.44, "mean_states_per_eV_per_atom_in_ranges_from_the_fermi_level": {"−1.5 to 0 eV": 0.56, "−0.3 to 0 eV": 0.49, "0 to 0.3 eV": 0.45, "0 to 1.5 eV": 0.5}, "shares_at_the_fermi_level_percent": {"La 5d": 34, "Sn 5p": 30, "La 4f": 7, "Sn 5s": 4, "Zn 3d": 1, "the rest": 25}, "states_at_the_fermi_level_per_eV_per_atom_of_its_element": {"La 5d": 0.6, "La 4f": 0.13, "Zn 3d": 0.007, "Sn 5s": 0.045, "Sn 5p": 0.35}}, "structure": {"cell": {"a": 4.558, "b": 4.608, "c": 9.369}, "sites": [["La", "2q", 0, 0, 0.2501], ["Zn", "1e", 0, 0.5, 0], ["Zn", "2t", 0.5, 0.5, 0.2042], ["Sn", "1b", 0.5, 0, 0], ["Sn", "1d", 0.5, 0, 0.5], ["Sn", "1g", 0, 0.5, 0.5]], "relaxed_in": "r²SCAN", "starting_structure": "a guess, made by putting other elements into a known structure and scaling its cell"}, "ground_state": {"method": "r²SCAN", "program": "our DFT code", "energy_above_hull_meV_per_atom": 183, "magnetic_order": "none"}, "notes_on_the_results": {"notes": ["Within 1.5 eV of the Fermi level the density of states, per eV and atom and averaged over about 0.1 eV, is highest (0.81) at −1.15 eV. It stays above half of that from −2.53 to −0.78 eV, which reaches beyond those 1.5 eV. Within 1.5 eV of the Fermi level it is lowest (0.32) at −0.60 eV.", "The remaining notes are on the crystal's structure and ground state.", "The crystal's relaxation moved far from the starting structure."]}, "run_times": {"this_property": ["Our DFT code, r²SCAN single point with density of states (8 atoms, 256 k-points, 1,470-point k-mesh for the density of states): 24 s on 16 vCPUs (AMD EPYC)."]}}